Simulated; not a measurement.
{"material": "amorphous SiO₂/largely crystalline HfO₂ with an oxide layer of 75% Gd and 25% Lu", "family": "dipole layers between amorphous silica and largely crystalline hafnia", "design": {"dopant": "Gd", "codopant": "Lu", "share": 25}, "added_cations_1e14_per_cm2": {"Gd": 5.44, "Lu": 1.81}, "method": "Learned potentials made this structure. NEP89 quenched the two films, and PET-MAD relaxed them, and then, with every mass set to 25 u, melted the middle of the stack at 5000 K, held it at 3200 K for 4.5 ps, cooled it to 1400 K in 9 ps and then to 100 K, and relaxed it. r²SCAN in VASP at 420 eV (PAW, Γ point, dipole correction) then relaxed it for up to 12 steps, towards 0.12 eV/Å. Atoms tagged 0 stayed where the potentials put them, and those tagged 2 moved as one body. A threshold shift is the vacuum step of a blank, which is the same stack with a layer of HfO₂, less this stack's. The learned potential is poor for open 4f shells, so it melted Y in place of Gd, and only the DFT relaxation tells the two apart. There Gd is trivalent, with its 4f electrons held in the core, so their levels are left out of the gap. Our DFT code has no PAW file of Eu, Gd or Yb with 4f in the core, so VASP calculated these cells. The undoped ones are our DFT code's.", "check_against_measurements": "This method missed its check: for six elements, differences between mean shifts were 0.32 V off, where 0.25 was allowed and predicting no change gives 0.44. That supports a large change's direction, and not its size. The other quantities are unchecked. Measured with Gd alone, in other stacks: about −0.35 V from a cap of unknown dose, though +0.11 V without the gate's silicon overlayer (Caraveo-Frescas et al., Applied Physics Letters, 2012). No measured shift was compared for Lu.", "limits": "There is no silicon channel, gate metal or fixed charge, and the layer was put at the interface by hand. The potentials have no explicit long-range electrostatics. PET-MAD's energies favour large dipoles more than r²SCAN's do, so it probably exaggerates differences between layers. The slab's free faces can set its gap. The melt's height is fixed by an assumed volume for each oxide, which the added thickness mostly repeats.", "note": "This is one small glass. Its step scatters from glass to glass by 0.6 to 1.2 V, depending on the layer, so only the mean of many is a prediction. A state's shares are of its weight inside VASP's PAW spheres, and another division would give other shares.", "zero_of_the_shifts": "The blank only adds HfO₂ to HfO₂, which should shift nothing, yet its vacuum step lies 0.26 ± 0.05 V from that of the stack with no layer, for an unknown cause. So the zero of these shifts is unsure by about that much, and those from the blank were mostly more negative than the measured ones.", "threshold_shift_of_all_cells_V": {"mean": -0.464, "standard_error": 0.085, "cells": 128, "mean_from_the_stack_with_no_layer": -0.2}, "r2SCAN": {"vacuum_step_hafnia_less_silica_eV": -0.141, "slab_gap_eV": 4.078, "highest_filled_state_shares": {"O": 0.95, "Si": 0.0, "Hf": 0.05, "Gd": 0.0, "Lu": 0.0}, "lowest_empty_state_shares": {"O": 0.44, "Si": 0.42, "Hf": 0.02, "Gd": 0.07, "Lu": 0.06}, "threshold_shift_V": -0.825, "largest_force_left_eV_per_angstrom": 0.169, "dopants": {"Gd": {"effective_coordination_number": 5.24, "oxygen_bond_angstrom": 2.311, "share_of_its_oxygens_on_Si": 0.32, "share_of_its_oxygens_on_Hf": 0.68}, "Lu": {"effective_coordination_number": 4.1, "oxygen_bond_angstrom": 2.153, "share_of_its_oxygens_on_Si": 0.56, "share_of_its_oxygens_on_Hf": 0.44}}, "Si_O_Si_bridges": 43, "oxygens_on_one_Si": 10, "O_O_bonds": 0}, "structure_from_the_learned_potentials": {"cell_angstrom": [10.5, 10.5, 29.0], "elements": "O Si Si Si O O O Si O O O O O O O Si O O Si Si O O Si O O Si O O Si O Si O Si O Si O O O Si O O O O O Si Si O O O Si O O O O Si O O Si O O O O O Si O Si O Si Si Si O O O O Hf O O O Hf Hf O Hf O Hf Hf O O Hf O O O O Hf O O O O Hf Hf O O O Hf O O Hf O O O O Hf O Hf Hf O O Hf Hf Hf O O O O O O O O O Hf O O Hf Hf Hf Hf O O O O Hf O O O O O Gd O Lu Gd Gd O O O O O Lu O O Gd O Gd O O Gd", "tags": "00010101100101010011101101110001011110000001000010010101011110101100010112121211111222221212111212222222112122211212121121221211112122121122211111111111111111111111", "positions_angstrom": [[7.743, 0.365, 5.572], [9.655, 6.299, 8.191], [7.18, 1.645, 6.447], [8.376, 7.291, 10.843], [1.966, 5.513, 5.774], [2.869, 3.944, 9.777], [10.245, 7.582, 7.406], [2.762, 9.102, 10.244], [1.583, 2.225, 11.159], [6.762, 8.245, 5.378], [7.498, 1.3, 8.025], [0.197, 0.164, 10.997], [8.402, 5.485, 7.54], [5.542, 0.125, 12.085], [0.429, 5.288, 8.113], [0.058, 9.11, 11.39], [3.124, 0.401, 6.799], [3.268, 7.054, 7.537], [2.451, 9.894, 14.233], [2.822, 3.262, 11.234], [10.351, 8.663, 12.955], [9.973, 4.476, 5.821], [5.178, 7.067, 10.911], [4.097, 8.239, 10.586], [5.882, 6.712, 7.365], [10.009, 7.058, 13.26], [9.228, 8.654, 10.612], [7.211, 10.258, 10.142], [1.796, 0.036, 7.669], [5.55, 1.588, 6.248], [4.544, 6.226, 8.123], [1.456, 8.411, 10.912], [3.195, 3.532, 8.215], [9.073, 6.41, 9.684], [8.768, 2.874, 11.666], [7.989, 4.282, 11.67], [8.707, 6.758, 12.332], [1.057, 1.199, 8.563], [6.973, 10.341, 8.574], [4.412, 6.795, 5.238], [4.245, 4.676, 7.741], [9.366, 8.758, 5.387], [4.045, 2.17, 8.324], [4.225, 2.358, 11.558], [7.913, 9.271, 5.967], [8.308, 4.665, 6.143], [7.144, 5.593, 5.34], [2.264, 9.379, 8.714], [9.633, 2.559, 13.027], [2.872, 6.86, 5.959], [5.365, 10.351, 8.216], [4.881, 6.062, 9.681], [7.734, 9.245, 7.616], [3.145, 0.05, 10.878], [6.051, 6.814, 5.753], [9.666, 2.445, 10.315], [7.751, 3.126, 6.117], [7.097, 0.33, 11.664], [1.088, 0.362, 14.25], [3.411, 0.617, 13.478], [3.869, 0.573, 19.212], [1.903, 3.441, 7.203], [9.571, 6.753, 14.813], [0.908, 4.65, 6.68], [4.924, 6.174, 12.25], [4.079, 0.738, 11.994], [0.64, 10.018, 6.698], [0.274, 8.526, 6.206], [4.538, 0.976, 7.366], [0.498, 1.505, 10.142], [1.712, 7.989, 5.568], [7.33, 1.966, 11.648], [7.469, 1.114, 15.88], [2.228, 5.843, 21.94], [0.125, 2.324, 19.419], [10.202, 2.348, 21.734], [10.404, 2.195, 15.618], [2.229, 9.344, 21.943], [4.856, 2.224, 19.646], [7.287, 7.5, 18.583], [0.207, 4.315, 17.663], [9.459, 7.962, 16.447], [1.607, 2.125, 18.047], [3.695, 9.342, 23.341], [6.359, 0.6, 22.239], [7.475, 2.351, 21.941], [4.947, 5.849, 21.756], [6.359, 7.597, 22.239], [0.534, 7.034, 17.253], [4.99, 0.596, 23.713], [6.083, 7.588, 20.179], [7.805, 4.1, 23.757], [0.173, 9.447, 19.457], [6.09, 4.145, 20.115], [2.602, 9.677, 15.861], [7.472, 9.349, 21.944], [9.012, 8.601, 18.505], [3.695, 2.342, 23.341], [8.952, 2.348, 23.321], [10.244, 7.598, 23.688], [7.804, 0.6, 23.756], [10.2, 5.847, 21.734], [3.694, 5.843, 23.338], [4.947, 9.348, 21.757], [0.863, 7.585, 20.022], [1.168, 0.635, 16.636], [2.547, 7.592, 23.757], [2.668, 8.491, 13.516], [2.547, 4.093, 23.756], [4.99, 7.594, 23.714], [1.115, 0.593, 22.222], [0.78, 6.158, 12.978], [2.551, 7.718, 17.311], [1.115, 4.093, 22.219], [3.693, 3.824, 19.2], [2.546, 0.592, 23.762], [7.439, 4.164, 18.575], [8.952, 5.847, 23.321], [4.383, 5.7, 19.531], [5.887, 5.868, 18.181], [10.245, 4.094, 23.689], [8.656, 2.708, 19.069], [10.242, 0.597, 23.689], [4.99, 4.096, 23.715], [3.86, 7.865, 18.857], [4.948, 2.35, 21.758], [6.297, 0.625, 20.129], [7.512, 4.219, 16.533], [4.959, 9.477, 19.622], [2.625, 2.055, 15.826], [2.23, 2.341, 21.943], [0.328, 5.788, 19.13], [1.114, 7.594, 22.219], [8.951, 9.347, 23.321], [2.438, 3.778, 17.06], [7.474, 5.848, 21.942], [7.51, 7.306, 16.569], [8.673, 5.83, 18.919], [7.805, 7.597, 23.756], [6.359, 4.098, 22.24], [10.2, 9.347, 21.734], [6.133, 2.4, 18.058], [0.949, 0.638, 20.214], [0.875, 4.125, 20.119], [3.642, 6.864, 15.807], [5.682, 5.803, 15.934], [9.921, 9.753, 15.934], [5.991, 4.152, 12.228], [7.704, 0.683, 18.06], [5.89, 2.628, 15.839], [6.755, 7.489, 10.766], [2.708, 4.088, 12.605], [1.512, 9.46, 18.005], [5.935, 4.177, 14.247], [1.56, 4.46, 15.274], [1.542, 2.568, 14.052], [6.371, 9.318, 18.198], [2.499, 5.821, 18.338], [2.75, 6.265, 13.684], [8.052, 10.238, 12.767], [9.151, 0.666, 14.391], [4.353, 4.141, 16.513], [9.935, 0.615, 18.244], [9.824, 4.322, 15.753]]}, "structure_after_r2SCAN": {"cell_angstrom": [10.5, 10.5, 29.0], "elements": "O Si Si Si O O O Si O O O O O O O Si O O Si Si O O Si O O Si O O Si O Si O Si O Si O O O Si O O O O O Si Si O O O Si O O O O Si O O Si O O O O O Si O Si O Si Si Si O O O O Hf O O O Hf Hf O Hf O Hf Hf O O Hf O O O O Hf O O O O Hf Hf O O O Hf O O Hf O O O O Hf O Hf Hf O O Hf Hf Hf O O O O O O O O O Hf O O Hf Hf Hf Hf O O O O Hf O O O O O Gd O Lu Gd Gd O O O O O Lu O O Gd O Gd O O Gd", "tags": "00010101100101010011101101110001011110000001000010010101011110101100010112121211111222221212111212222222112122211212121121221211112122121122211111111111111111111111", "positions_angstrom": [[7.743, 0.365, 5.572], [9.655, 6.299, 8.191], [7.18, 1.645, 6.447], [8.362, 7.347, 10.783], [1.966, 5.513, 5.774], [2.809, 4.025, 9.71], [10.245, 7.582, 7.406], [2.754, 9.147, 10.243], [1.582, 2.287, 11.124], [6.762, 8.245, 5.378], [7.498, 1.3, 8.025], [0.14, 0.257, 10.987], [8.402, 5.485, 7.54], [5.583, 0.169, 11.921], [0.429, 5.288, 8.113], [0.037, 9.192, 11.342], [3.124, 0.401, 6.799], [3.268, 7.054, 7.537], [2.535, 10.115, 14.042], [2.828, 3.308, 11.135], [10.338, 8.72, 12.889], [9.973, 4.476, 5.821], [5.196, 7.153, 10.873], [4.092, 8.285, 10.531], [5.882, 6.712, 7.365], [10.025, 7.109, 13.103], [9.239, 8.69, 10.541], [7.288, 10.262, 10.105], [1.796, 0.036, 7.669], [5.55, 1.588, 6.248], [4.544, 6.226, 8.123], [1.424, 8.487, 10.862], [3.195, 3.532, 8.215], [9.077, 6.438, 9.666], [8.704, 3.055, 11.467], [7.803, 4.378, 11.272], [8.649, 6.808, 12.278], [1.057, 1.199, 8.563], [6.973, 10.341, 8.574], [4.412, 6.795, 5.238], [4.245, 4.676, 7.741], [9.366, 8.758, 5.387], [4.045, 2.17, 8.324], [4.262, 2.425, 11.35], [7.913, 9.271, 5.967], [8.308, 4.665, 6.143], [7.144, 5.593, 5.34], [2.264, 9.379, 8.714], [9.544, 2.93, 12.863], [2.872, 6.86, 5.959], [5.365, 10.351, 8.216], [4.883, 6.078, 9.69], [7.734, 9.245, 7.616], [3.146, 0.117, 10.815], [6.051, 6.814, 5.753], [9.672, 2.547, 10.19], [7.751, 3.126, 6.117], [7.155, 0.377, 11.597], [1.22, 0.621, 14.034], [3.585, 0.813, 13.373], [3.906, 0.94, 18.758], [1.903, 3.441, 7.203], [9.68, 6.826, 14.662], [0.908, 4.65, 6.68], [4.965, 6.307, 12.24], [4.149, 0.826, 11.852], [0.64, 10.018, 6.698], [0.274, 8.526, 6.206], [4.538, 0.976, 7.366], [0.477, 1.569, 10.11], [1.712, 7.989, 5.568], [7.378, 2.006, 11.548], [7.366, 1.45, 15.52], [2.216, 6.217, 21.498], [0.096, 2.687, 19.034], [10.19, 2.722, 21.292], [10.553, 2.427, 15.373], [2.217, 9.718, 21.501], [4.873, 2.586, 19.229], [7.253, 7.864, 18.124], [0.265, 4.724, 17.28], [9.479, 8.262, 16.117], [1.609, 2.512, 17.694], [3.683, 9.716, 22.899], [6.347, 0.973, 21.797], [7.463, 2.724, 21.5], [4.935, 6.222, 21.315], [6.347, 7.971, 21.797], [0.571, 7.433, 16.968], [4.978, 0.97, 23.272], [6.104, 7.958, 19.754], [7.793, 4.473, 23.316], [0.131, 9.799, 19.09], [6.074, 4.518, 19.69], [2.707, 9.927, 15.659], [7.46, 9.723, 21.502], [8.986, 8.95, 18.11], [3.683, 2.716, 22.899], [8.94, 2.721, 22.88], [10.232, 7.972, 23.246], [7.792, 0.974, 23.314], [10.188, 6.22, 21.292], [3.682, 6.216, 22.897], [4.935, 9.722, 21.316], [0.837, 7.947, 19.633], [1.228, 0.926, 16.402], [2.535, 7.966, 23.315], [2.689, 8.729, 13.286], [2.535, 4.466, 23.315], [4.978, 7.968, 23.272], [1.103, 0.966, 21.78], [0.77, 6.231, 12.682], [2.572, 8.058, 17.006], [1.103, 4.466, 21.777], [3.712, 4.166, 18.775], [2.534, 0.966, 23.32], [7.413, 4.53, 18.12], [8.94, 6.22, 22.879], [4.426, 6.065, 19.131], [5.9, 6.223, 17.749], [10.233, 4.468, 23.248], [8.664, 3.102, 18.604], [10.23, 0.971, 23.247], [4.978, 4.47, 23.273], [3.874, 8.194, 18.532], [4.936, 2.723, 21.316], [6.292, 0.991, 19.706], [7.608, 4.698, 16.15], [4.961, 9.837, 19.204], [2.883, 2.346, 15.591], [2.218, 2.715, 21.501], [0.257, 6.158, 18.775], [1.102, 7.967, 21.777], [8.939, 9.721, 22.88], [2.453, 4.214, 16.853], [7.462, 6.222, 21.5], [7.521, 7.707, 16.134], [8.66, 6.2, 18.5], [7.793, 7.971, 23.314], [6.347, 4.472, 21.798], [10.188, 9.721, 21.292], [6.102, 2.795, 17.63], [0.919, 1.002, 19.8], [0.854, 4.478, 19.705], [3.622, 7.16, 15.539], [5.795, 6.0, 15.457], [9.981, 10.045, 15.647], [5.857, 4.216, 11.941], [7.693, 1.048, 17.661], [5.323, 2.618, 15.469], [6.752, 7.582, 10.661], [2.835, 4.189, 12.458], [1.55, 9.82, 17.739], [5.872, 4.103, 13.921], [1.672, 4.72, 14.974], [1.69, 2.804, 13.922], [6.325, 9.668, 17.767], [2.534, 6.148, 18.0], [2.743, 6.409, 13.55], [8.091, 10.26, 12.688], [9.101, 0.995, 14.196], [4.356, 4.503, 16.147], [9.967, 0.971, 17.854], [9.782, 4.536, 15.38]]}, "run_times": ["melt and quench of 2 cells with the learned potential PET-MAD, 64 runs (164 atoms): 1,991 to 5,593 s each on 4 vCPUs (AMD EPYC, Intel Xeon).", "r²SCAN relaxation in VASP, 128 runs (164 atoms): 2,190 to 6,919 s each on 16 vCPUs (AMD EPYC, Intel Xeon).", "a step, with no result as it stopped with an error, 8 runs: 3,705 to 4,633 s each on 16 vCPUs (AMD EPYC, Intel Xeon)."]}